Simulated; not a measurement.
{"formula": "Rb2NbCl6", "space_group": "Fm-3m", "property": "orbital make-up of the electronic states", "method": {"name": "r²SCAN+rVV10, with Löwdin's projections of the states", "program": "our DFT code", "known_error": "In our tests on 61 crystals, our DFT code and VASP agreed within 0.05 eV on a centre and 1 point on a share nine times in ten, but another choice of orbitals often changes a share by 10 to 60% of itself, and typically moves a centre by 0.1 eV, or by 0.3 for an early metal's d and 0.7 for a metal's p."}, "notes": ["Our DFT code projects the states on free atoms' orbitals, made orthogonal by Löwdin's method, and our own script averages over energy, so counts and shares are approximate.", "A shell's centre is the mean energy of the middle 80% of its filled states, over all its element's atoms, and its marks are the means around their 10% and 90% points. Its count includes its share of the bonds, so a formally empty shell has one too.", "Energies are from the valence-band top, and states are counted down to −17 eV. A shell may have gaps between its marks, so its centre is a mean and needn't be a level. Weight in a distant band can pull a mark far out, and the centre too.", "The shares of the highest filled and the lowest empty state are means over any states that are degenerate with them. Those within 0.3 eV can differ, since a flatter band nearby can outweigh that state.", "The rest of the states lies in shells that aren't named, such as most elements' outer s, or in no orbital, as between the atoms. Most metals' empty p shells aren't projected on, so their neighbours' counts and shares take in part of that weight.", "These states are calculated without spin–orbit coupling, which would split Rb 4p.", "The remaining notes are on the crystal's structure and ground state.", "Without a U, the gap in r²SCAN+rVV10 of a compound with moments on an open d shell can be several times too narrow.", "r²SCAN+rVV10 can choose the wrong magnetic order, or give one to a crystal that really has none."], "caution": "The crystal's structure or ground state is in some doubt; see the notes after the results.", "values": {"filled_shells": {"Rb 4p": {"electrons_per_atom": 6.0, "centre_eV": -10.94, "lower_mark_eV": -11.0, "upper_mark_eV": -10.9}, "Nb 4d": {"electrons_per_atom": 3.5, "centre_eV": null, "lower_mark_eV": null, "upper_mark_eV": -0.1}, "Cl 3p": {"electrons_per_atom": 5.5, "centre_eV": -3.88, "lower_mark_eV": -5.3, "upper_mark_eV": -2.8}}, "shares_within_0.3_eV_of_the_valence_band_top_percent": {"Nb 4d": 69, "Cl 3p": 26, "the rest": 5}, "shares_within_0.3_eV_of_the_conduction_band_bottom_percent": {"Nb 4d": 72, "Cl 3p": 23, "the rest": 5}, "shares_of_the_highest_filled_state_percent": {"Nb 4d": 68, "Cl 3p": 28, "the rest": 4}, "shares_of_the_lowest_empty_state_percent": {"Nb 4d": 73, "Cl 3p": 22, "the rest": 5}, "other_spins_edge_below_the_valence_band_top_eV": 2.44, "other_spins_edge_above_the_conduction_band_bottom_eV": 0.46, "top_and_bottom_have_opposite_spins": false}, "structure": {"cell": {"a": 9.951}, "sites": [["Rb", "8c", 0.25, 0.25, 0.25], ["Nb", "4a", 0, 0, 0], ["Cl", "24e", 0.2431, 0, 0]], "relaxed_in": "r²SCAN+rVV10", "starting_structure": "a calculated one from the Materials Project"}, "ground_state": {"method": "r²SCAN+rVV10", "program": "our DFT code", "energy_above_hull_meV_per_atom": 0, "magnetic_order": "ferromagnetic"}, "notes_on_the_results": {"notes": ["Part of Nb 4d lies far down, among the s bands, which pull its lower mark down to −11.7 eV, and can pull its centre too, which comes out at −4.55 eV, so neither is given as a value.", "The highest energy at which Rb 4p holds most of the states is −10.86 eV, and the next band begins 4.80 eV above that.", "The remaining notes are on the crystal's structure and ground state.", "A distortion to a lower symmetry strains the crystal by up to 1.0% and shifts atoms by up to 0.01 Å, which is averaged out in the structure that is given."]}, "run_times": {"this_property": ["Our DFT code, r²SCAN+rVV10 single point with density of states (9 atoms, 5×5×5 k-mesh, 10×10×10 k-mesh for the density of states, spin-polarised): 54 s on 16 vCPUs (AMD EPYC)."]}}